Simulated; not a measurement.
{"reaction": "[BMe2(NH2)]2 → 2 BMe2(NH2)", "what": "Splitting the dimer of aminodimethylborane, in the gas", "ligands": {"Me": "methyl", "NH2": "amido"}, "about": "Each species is calculated as one uncharged molecule in vacuum, in its lowest form found, whatever its form in a real solid, liquid or vapour. Molecules are chosen to fill series, and some have never been made.", "series": ["Splitting the dimer of MMe2(NH2), in the gas", "Splitting the dimer of B(NH2)Z2, in the gas", "Splitting the dimer of BMe2Z, in the gas"], "method": {"program": "The DFT code, in Gaussian basis sets, with all electrons and scalar relativity (X2C).", "structures": "Shapes, conformers and spins were searched with the learned potential OrbMol-v2. The lowest few of each spin were then relaxed in PBE0-D3(BJ), which also gave the harmonic vibrations. That used x2c-TZVPPall on C and H, and the energies' basis on other atoms.", "energies": "Single points on those structures, each with a search for lower electronic states, in x2c-TZVPPall (quadruple zeta from K on) with added diffuse functions, and with no counterpoise correction. Open shells are unrestricted, and so is a singlet where that lowers it. Each species has the spin that is lowest in ωB97M-V, which is the main method. ωB97M(2) is a double hybrid.", "CCSD(T)": "On restricted Hartree–Fock orbitals, in x2c-TZVPPall, plus MP2's change on going to x2c-QZVPPall with added diffuse functions. Hf to Hg instead have cc-pwCVTZ-PP and cc-pwCVQZ-PP, with core potentials. The valence is correlated, with any shells just under it, and the rest is frozen. It isn't extrapolated to a complete basis.", "thermal_terms": "An ideal gas at 1 bar, of rigid rotors with PBE0-D3(BJ)'s unscaled harmonic vibrations. The entropy of modes under about 100 cm⁻¹ is damped by Grimme's formula. Only one conformer counts, so entropies and free energies of floppy molecules are rough. All the methods share these terms, and the spin–orbit shift.", "charges_and_bond_orders": "Intrinsic charges and spin populations come from the DFT code's own form of intrinsic atomic orbitals, and bond orders are Wiberg–Mayer indices in similar orbitals.", "spin_orbit_coupling": "Only degenerate radicals' first-order lowering is counted, from their PBE0 orbitals, or for a free atom from the DFT code's built-in PBE atom."}, "check_against_measurements": "This reaction counts as unchecked, as the check had too few cases like it. On 20 measured enthalpies of splitting dimers (halides of Li, Na, K, Al, Ga, In, Sn and Fe, and Al2Me6), ωB97M-V is off by a mean of 5 kJ/mol (3.1%), and passes the marks that were set beforehand.", "check_of_the_search": "Of 139 random reactions that were searched again, with 2.5 times the effort and other random starts, 0 of 263 species and 2 of 32 saddles came out over 4 kJ/mol lower. The largest fall in a barrier was 41 kJ/mol (13%). The reaction enthalpies moved by a mean of 0.1 kJ/mol (0.04%). That leaves out 1 whose repeat hadn't ended.", "products_less_reactants": {"enthalpy_at_298_K_kJ_per_mol": {"ωB97M-V": 43.6, "PBE0-D3(BJ)": 53.8, "r²SCAN-D4": 41.7, "ωB97M(2)": 46.1, "CCSD(T)": 49.4}, "agreement": "The 5 values agree on its sign. They span 12 kJ/mol, or 28% of ωB97M-V's.", "its_parts_kJ_per_mol": {"ωB97M-V electronic energy": 53.7, "spin–orbit shift": 0.0, "PBE0-D3(BJ) zero-point energy": -16.1, "heating to 298 K": 6.0}, "PBE0-D3(BJ)_entropy_at_298_K_J_per_mol_K": 218, "ωB97M-V_Gibbs_energy_at_1_bar_kJ_per_mol": {"298 K": -21, "500 K": -64, "700 K": -106}, "D3(BJ)_dispersion's_part_of_PBE0's_value_kJ_per_mol": 20.8}, "ceilings_on_the_rate": {"method": "A rough ceiling, as no path was searched: the equilibrium constant, times the rate at which the two products would rejoin if every collision of hard spheres 5 Å across did so, and at most kT/h. A barrier to rejoining, a change of spin or the need to line up makes the real rate lower, perhaps by powers of ten. It's the forward rate alone, in the high-pressure limit, so a small molecule at a reactor's pressure can be far slower, and a surface far faster. The rates aren't checked against measurements, and an error of 10 kJ/mol changes one 8-fold at 300 °C. The methods share their entropies, whose error can be tenfold too, and isn't in the spread.", "200 °C": "In every method it's at the cap that kT/h sets, 10^13.0 per s, so the energies don't limit it.", "300 °C": "In every method it's at the cap that kT/h sets, 10^13.1 per s, so the energies don't limit it.", "400 °C": "In every method it's at the cap that kT/h sets, 10^13.1 per s, so the energies don't limit it."}, "species": [{"species": "[BMe2(NH2)]2", "name": "aminodimethylborane dimer", "formula": "C4H16B2N2", "spin": "singlet", "starts_relaxed": {"by the learned potential": 64, "by DFT, until clearly higher": 2}, "in_PBE0-D3(BJ)": {"bonds_to_the_centre": [{"ligand": "Me", "count": 4, "distances_Å": {"B–C": 1.6}, "bond_order": 0.97, "relaxed_force_constant_N_per_m": 334, "ligand's_intrinsic_charge_e": -0.19}, {"ligand": "NH2", "count": 2, "binds": "bridging", "distances_Å": {"B–N": [1.611, 1.611]}, "sum_of_those_bonds'_orders": 1.48, "ligand's_intrinsic_charge_e": 0.07}], "angles_degrees": {"C–B–C": [117], "C–B–N": [112], "N–B–N": [92]}, "distance_between_the_centres_Å": 2.248, "bond_order_between_the_centres": 0.05, "centre's_charge_e": {"intrinsic": 0.31, "Bader": 2.05}, "dipole_moment_D": 0.0, "highest_filled_level_eV": -7.58, "orbital_gap_eV": 7.2, "zero_point_energy_kJ_per_mol": 567.1, "entropy_at_298_K_J_per_mol_K": 396, "strongest_harmonic_infrared_bands_[cm⁻¹,km/mol]": [[1071, 103], [1095, 481], [1330, 215], [3081, 169], [3098, 109]], "atoms_Å": "B 0.000 0.000 0.000; C -0.528 0.795 1.285; H -0.670 0.124 2.138; H 0.153 1.590 1.612; H -1.498 1.264 1.092; C -0.936 -1.179 -0.545; H -1.097 -1.945 0.220; H -1.925 -0.804 -0.825; H -0.524 -1.686 -1.425; N 1.521 -0.494 0.194; H 1.923 -0.284 1.097; H 1.678 -1.472 -0.004; B 1.952 0.513 -0.988; C 2.480 -0.282 -2.273; H 2.621 0.389 -3.127; H 1.798 -1.077 -2.600; H 3.450 -0.751 -2.081; C 2.888 1.692 -0.444; H 3.049 2.458 -1.209; H 3.878 1.318 -0.164; H 2.476 2.200 0.436; N 0.431 1.007 -1.182; H 0.275 1.985 -0.983; H 0.029 0.797 -2.085"}}, {"species": "BMe2(NH2)", "name": "aminodimethylborane", "formula": "C2H8BN", "spin": "singlet", "starts_relaxed": {"by the learned potential": 24, "by DFT, until clearly higher": 1}, "in_PBE0-D3(BJ)": {"bonds_to_the_centre": [{"ligand": "Me", "count": 2, "distances_Å": {"B–C": 1.577}, "bond_order": 1.0, "relaxed_force_constant_N_per_m": 364, "ligand's_intrinsic_charge_e": -0.16}, {"ligand": "NH2", "count": 1, "distances_Å": {"B–N": 1.399}, "bond_order": 1.38, "relaxed_force_constant_N_per_m": 637, "ligand's_intrinsic_charge_e": -0.05}], "angles_degrees": {"C–B–C": [121], "C–B–N": [120]}, "centre's_charge_e": {"intrinsic": 0.37, "Bader": 2.08}, "dipole_moment_D": 1.19, "highest_filled_level_eV": -8.09, "orbital_gap_eV": 7.84, "zero_point_energy_kJ_per_mol": 275.5, "entropy_at_298_K_J_per_mol_K": 307, "strongest_harmonic_infrared_bands_[cm⁻¹,km/mol]": [[553, 159], [1350, 119], [1372, 152], [1639, 137], [3112, 68]], "atoms_Å": "B 0.000 0.000 0.000; C 0.583 -1.411 -0.394; H 1.460 -1.649 0.217; H -0.146 -2.200 -0.185; H 0.875 -1.498 -1.443; C -0.467 0.298 1.476; H -0.856 1.308 1.628; H 0.360 0.151 2.178; H -1.245 -0.408 1.784; N -0.104 1.000 -0.973; H -0.469 1.917 -0.781; H 0.179 0.869 -1.928"}}], "notes_on_the_results": {"remarks": ["The dimer is bridged by 2 NH2."]}, "run_times": ["search over shapes, conformers and spins, with the learned potential OrbMol-v2, 2 runs (12 to 24 atoms): 26 to 157 s each on 4 vCPUs (AMD EPYC).", "PBE0-D3(BJ) relaxations and vibrations, in the DFT code (24 atoms): 123 s on 8 vCPUs (AMD EPYC).", "single points in four functionals, with PBE0's charges and bond orders, in the DFT code (24 atoms): 128 s on 8 vCPUs (AMD EPYC).", "PBE0-D3(BJ) relaxations and vibrations, in the DFT code (12 atoms): 64 s on 4 vCPUs (AMD EPYC).", "single points in four functionals, with PBE0's charges and bond orders, in the DFT code (12 atoms): 62 s on 4 vCPUs (AMD EPYC).", "CCSD(T) in a triple-zeta basis, and MP2 in a quadruple-zeta one, in the DFT code (24 atoms): 238 s on 32 vCPUs (AMD EPYC).", "CCSD(T) in a triple-zeta basis, and MP2 in a quadruple-zeta one, in the DFT code (12 atoms): 28 s on 8 vCPUs (AMD EPYC)."]}